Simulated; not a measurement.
{"formula": "Co2Si3P", "space_group": "P-4m2", "property": "electric field gradients and quadrupole couplings", "method": {"name": "r²SCAN", "program": "dft", "known_error": "In our tests on 74 crystals, 83 quadrupole couplings of various elements lay typically 10% from the measured ones, and within 25% four times in five, though small ones can be far off."}, "notes": ["The gradients are for atoms at rest. Vzz is the tensor's principal value of largest size. A coupling is the size of eQVzz/h, for the isotope's tabulated quadrupole moment Q (Stone, IAEA, INDC(NDS)-0833, 2021). A site's number counts its element's sites in the structure's order.", "The remaining notes are on the crystal's structure and ground state.", "r²SCAN puts the magnetic metals Cr, Fe and Co too low in energy beside many of their compounds, so one that has been made can seem unstable, most of all where that element is among its competing phases."], "caution": "Some of these results are doubtful; see the notes after them.", "values": {"sites": {"Co": {"Vzz_1e21_V_per_m2": 2.32, "asymmetry": 0.94, "Vzz_axis": "at right angles to c", "isotope": "59Co", "quadrupole_coupling_size_MHz": 23.6, "highest_NQR_line_MHz": 4.57}, "Si1": {"Vzz_1e21_V_per_m2": 1.59, "asymmetry": 0.0}, "Si2": {"Vzz_1e21_V_per_m2": -0.17, "asymmetry": 0.0}, "Si3": {"Vzz_1e21_V_per_m2": -1.67, "asymmetry": 0.0}, "P": {"Vzz_1e21_V_per_m2": 0.04, "asymmetry": 0.0}}}, "structure": {"cell": {"a": 3.746, "c": 5.294}, "sites": [["Co", "2g", 0, 0.5, 0.258], ["Si", "1a", 0, 0, 0], ["Si", "1b", 0.5, 0.5, 0], ["Si", "1c", 0.5, 0.5, 0.5], ["P", "1d", 0, 0, 0.5]], "relaxed_in": "r²SCAN", "starting_structure": "a calculated one from the Open Quantum Materials Database"}, "ground_state": {"method": "r²SCAN", "program": "dft", "energy_above_hull_meV_per_atom": 64, "magnetic_order": "none"}, "notes_on_the_results": {"notes": ["By Löwdin's projections, Co's d orbitals hold 8.11 electrons, and dxy + dx²−y² − (dxz + dyz)/2 − dz² is +0.07, with z along the axis of Vzz. These counts move charge from anions to cations, so they compare only between sites with like neighbours, and to about 0.03 electron. A positive imbalance makes Vzz more positive, but uneven p orbitals, which aren't counted, often outweigh it.", "At Si1, Si2, Si3 and P, a coarser mesh of k-points may change the gradient by up to a quarter, or by 0.04 × 10²¹ V/m² where it is small.", "Where the asymmetry is near 1, Vzz's sign and axis say little."]}, "run_times": {"this_property": ["r²SCAN single point with electric field gradients (6 atoms, 5,324 k-points): 24 s on 16 vCPUs (Intel Xeon).", "r²SCAN single point with electric field gradients (6 atoms, 2,592 k-points): 38 s on 4 vCPUs (Intel Xeon).", "r²SCAN single point (6 atoms, 1,210 k-points): 27 s on 4 vCPUs (Intel Xeon).", "Together these used 11 vCPU-minutes."]}}